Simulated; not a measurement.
{"formula": "Cd2SeS", "space_group": "P3m1", "property": "point defect", "of": {"defect": "Cr on Cd's site", "site": ["Cd", "1b", "1/3", "2/3", 0.4787]}, "method": {"name": "HSE06 supercell at one k-point, with the atoms held where r²SCAN+rVV10 left them after a search in PBEsol, and corrected for its size", "program": "VASP 6.6.1, with our DFT code for the band gap and the permittivities, and pydefect 0.10.1 for the correction", "known_error": "Twelve levels of V to Ni in five semiconductors, none an oxide or halide, lay 0.2 eV too near the valence band on average and up to 0.75."}, "notes": ["Charges from +4 to −2 were calculated, in a supercell of 48 atoms whose images lie 10.9 Å apart. There, at one mean-value k-point, away from Γ, VASP relaxed 41 defect structures with PBEsol, and then, with r²SCAN+rVV10, the best at each charge that the defect held. A relaxation stops, often at its first step in the second functional, once it is predicted to gain under 4 meV more in the first or 8 meV in the second, and that gain is counted. One that runs out of steps may have up to 50 meV left. The size correction (after Kumagai and Oba) uses a static permittivity of 9.1 to 9.6 by axis. Of two sites it is on the one that is lowest at a charge of +4, by 0.29 eV in PBEsol. Its other charges were started only there, and on another site its levels may differ.", "VASP then ran HSE06 on five of the defect's structures and on the perfect cell, with the atoms held. Those are the states that were stable in r²SCAN or might become so, with any other spin that lay lowest in PBEsol but that neither of the two could hold, and the hybrid hasn't tested any other charge. The valence-band top is the perfect cell's highest level, moved by r²SCAN's step from its k-point to the true top, and the gap of 1.7 eV is HSE06's by our DFT code.", "Where Cr has a partly filled d or f shell, its levels are less sure, since its structures and spins come from semilocal functionals, and a hybrid too can misplace such a shell.", "Only the nearest neighbours are listed, so longer bonds may be left out.", "The remaining notes are on the crystal's structure and ground state.", "The gap in r²SCAN+rVV10 is typically 20 to 30% too narrow, by our tests."], "structure": {"cell": {"a": 4.227, "c": 6.896}, "sites": [["Cd", "1a", 0, 0, 0], ["Cd", "1b", "1/3", "2/3", 0.4787], ["Se", "1a", 0, 0, 0.6162], ["S", "1b", "1/3", "2/3", 0.111]], "relaxed_in": "r²SCAN+rVV10", "starting_structure": "a calculated one from the Materials Project"}, "values": {"host_band_gap_eV": 1.73, "stable_charges": [1, 0], "transition_levels": [{"charges": "+1/0", "above_valence_band_eV": 0.63, "below_conduction_band_eV": 1.1}]}, "ground_state": {"method": "r²SCAN+rVV10", "program": "our DFT code", "energy_above_hull_meV_per_atom": 7, "magnetic_order": "none"}, "notes_on_the_results": {"notes": ["As the Fermi level rises through the gap, the defect's charge goes from +1 to 0. (+1/0) lies 0.63 eV above the valence-band top and 1.10 eV below the conduction-band bottom. No negative state was found to be stable in the gap.", "Counting from the valence-band top, the study from r²SCAN+rVV10's energies, in the same gap, has (+2/+1) at 0.08 eV; (+1/0) at 0.92 eV.", "At a charge of +1, with three unpaired electrons and 90% of the atoms' spin on one Cr, it has 1 S at 2.33 Å and 3 Se at 2.43 Å, where Cd had 1 S at 2.54 Å and 3 Se at 2.62 Å. At a charge of 0, with four unpaired electrons and 95% of the atoms' spin on one Cr, it has 1 S at 2.39 Å and 3 Se at 2.47 to 2.54 Å, where Cd had 1 S at 2.54 Å and 3 Se at 2.62 Å.", "In HSE06 some of the charge is in a band at a charge of +4, so that state is left out."]}, "run_times": {"this_property": ["Our DFT code, r²SCAN single point, 2 runs (4 atoms): 7 s (144 k-points) and 11 s (450 k-points) on 4 vCPUs (AMD EPYC).", "Our DFT code, r²SCAN single point with band energies, 3 runs (4 atoms): from 7 s (144 k-points, bands at 3 k-points) to 11 s (240 k-points, bands at 4 k-points) on 4 vCPUs (AMD EPYC), summing to 28 s.", "Our DFT code, HSE06 single point (4 atoms, 196 k-points): 14 s on 16 vCPUs (AMD EPYC).", "Our DFT code, r²SCAN DFPT Γ-point phonons, permittivity and Born charges with their ground state (4 atoms, 243 k-points, further k-points of its own for the field's response): 39 s on 16 vCPUs (AMD EPYC).", "pydefect, finite-size charge corrections, 46 runs: 2 to 4 s each on 4 vCPUs, summing to 1.8 min.", "Its runs, timed or not, include those on the perfect crystal, and the semilocal search for the defect's structures."]}}